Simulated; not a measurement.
{"formula": "Nd5Sb3", "space_group": "P6_3/mcm", "property": "electron–phonon coupling and superconductivity", "method": {"name": "Harmonic phonons and their coupling to the electrons by linear response in r²SCAN, without spin–orbit coupling, and then the isotropic Eliashberg equations, with an assumed μ* of 0.13, the conventional value (arXiv:cond-mat/9604124), which we take at the phonons' root mean square energy", "program": "our DFT code", "known_error": "In our tests on 39 superconductors it gave 0.3 to 5.5 times the measured transition temperature, and typically 1.3 times, on 20 its λ was typically 1.5 times the value inferred from experiment, and a few metals that hardly superconduct, or don't, got transitions of up to 12 K, but no crystal in those tests has 4f moments."}, "notes": ["The mesh of phonons stands for a supercell 13 Å wide. The electrons' smearing of 0.4 eV, with which the phonons were calculated, can hide a weak charge-density wave. For the sums over the Fermi surface, the phonons and their coupling were interpolated onto a much denser mesh.", "The 4f moments of Nd, which would break the pairs and could remove any transition, are left out.", "Our own script gets the gap at 0 K, which is Δ and not 2Δ, from the isotropic transition by Mitrović's fit, the coherence length from that gap, and the penetration depth from λ and the plasma energy, as means over directions for a crystal without defects.", "The remaining notes are on the crystal's structure and ground state.", "Nd is calculated as trivalent, with its 4f electrons held in the core, so their moment and levels are left out. Its PAW file is pslibrary's, regenerated with an added f projector that was set by agreement with VASP.", "The ground state's values with spin–orbit coupling are our DFT code's without it, plus the changes that VASP finds in r²SCAN, since our DFT code can't add it with our PAW files that hold 4f electrons in the core."], "caution": "Some of these results are doubtful; see the notes after them.", "values": {"electron_phonon_coupling_lambda": 0.43, "lambda_by_the_element_that_moves": {"Nd": 0.29, "Sb": 0.15}, "three_lowest_branches_share_of_lambda_percent": 7, "most_strongly_coupled_share_of_the_zone_that_gives_half_of_lambda_percent": 42, "superconducting_temperature_without_4f_moments_K": 0.36, "superconducting_temperature_at_other_mu_star_without_4f_moments_K": {"0.10": 0.75, "0.16": 0.14}, "superconducting_temperature_anisotropic_without_4f_moments_K": 0.46, "superconducting_temperature_by_mcmillans_formula_without_4f_moments_K": 0.4, "superconducting_temperature_by_allen_and_dynes_formula_without_4f_moments_K": 0.41, "superconducting_gap_without_4f_moments_meV": 0.055, "london_penetration_depth_without_4f_moments_nm": 85, "coherence_length_without_4f_moments_nm": 860, "sommerfeld_coefficient_with_phonon_enhancement_mJ_per_K2_per_mol_of_formula_units": 24, "states_of_both_spins_at_fermi_level_per_eV_per_atom": 0.88, "plasma_energy_eV": 2.8, "root_mean_square_fermi_speed_1e6_m_per_s": 0.32, "coupling_weighted_logarithmic_mean_phonon_energy_meV": 11, "coupling_weighted_root_mean_square_phonon_energy_meV": 12, "lambda_times_mean_square_phonon_energy_meV2": 60, "phonon_energy_below_which_half_of_lambda_lies_meV": 10, "highest_phonon_energy_meV": 20}, "structure": {"cell": {"a": 9.304, "c": 6.471}, "sites": [["Nd", "4d", "1/3", "2/3", 0], ["Nd", "6g", 0.2509, 0, 0.25], ["Sb", "6g", 0.6151, 0, 0.25]], "relaxed_in": "r²SCAN+rVV10", "starting_structure": "a calculated one from the Materials Project"}, "ground_state": {"method": "r²SCAN+rVV10", "program": "our DFT code", "energy_above_hull_meV_per_atom": 0, "magnetic_order_without_4f_moments": "none"}, "notes_on_the_results": {"notes": ["The values aren't for the structure given, but for the one to which it relaxes again in r²SCAN without dispersion forces, where its volume is 1.5% larger.", "The density of states is averaged over much less than 0.1 eV, and a mean over that range differs from it.", "The anisotropic transition temperature is from equations that let the gap vary over the Fermi surface, and follow the density of states away from the Fermi level. At a quarter of that temperature, the middle 90% of the states at the Fermi level have gaps of 0.052 to 0.090 meV, a spread of 58% of their mean. With a transition under 1 K, that spread is unsure, and isn't among the values.", "With an eighth of the points on the mesh for the Fermi surface, λ comes out within 1%, and the transition within 0.1 K. The full mesh's density of states is within 3% of the converged one. The phonons' own mesh wasn't refined.", "The remaining notes are on the crystal's structure and ground state.", "Learned potentials relaxed some other structures of this formula and put them higher, and DFT didn't calculate them, so one may still be lower."]}, "run_times": {"this_property": ["Our DFT code, r²SCAN single point, 2 runs (16 atoms): 15 s (36 k-points) and 40 s (216 k-points) on 4 vCPUs (Intel Xeon).", "Our DFT code, r²SCAN relaxation (16 atoms, 96 k-points, 4 steps): 26 s on 4 vCPUs (AMD EPYC 9R45).", "Our DFT code, r²SCAN DFPT electron–phonon coupling with its ground state, Boltzmann resistivity and Eliashberg equations (16 atoms, 6×6×6 k-mesh, 2×2×2 q-mesh, 14×14×14 fine k- and q-mesh): 53 min on 60 vCPUs (Intel Xeon).", "Together these used 53 vCPU-hours."]}}